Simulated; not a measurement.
{"formula": "Ba3Si2P4", "space_group": "C2/c", "property": "spin–orbit splittings at the band edges", "method": {"name": "r²SCAN with spin–orbit coupling", "program": "dft", "known_error": "In our tests on 11 semiconductors with no atom heavier than tellurium, r²SCAN's split-off energies were typically 5% under the measured ones (in Carrier and Wei, arXiv:cond-mat/0403409), while its gaps are usually too narrow, and its spin splittings have had only one test against measurement (Sakano et al., arXiv:1205.3005)."}, "notes": ["The bands, and so the gap, were made self-consistent with spin–orbit coupling, with no atom moved.", "The crystal has an inversion, which with time reversal keeps every level twofold, so no band's spins are split.", "Coordinates of k are in the reciprocal axes of the conventional cell."], "caution": "The crystal's structure or ground state is in some doubt; see the notes after the results.", "values": {"r²SCAN_gap_without_the_coupling_eV": 0.87, "r²SCAN_gap_with_the_coupling_eV": 0.87, "valence_top_at": "near k = (0.33, 0, −0.42)", "conduction_bottom_at": "Γ", "valence_spin_splitting_meV": 0, "valence_spin_splitting_coefficient_α_eV_Å": 0, "conduction_spin_splitting_meV": 0, "conduction_spin_splitting_coefficient_α_eV_Å": 0}, "structure": {"cell": {"a": 9.399, "b": 16.993, "c": 7.53, "beta": 122.49}, "sites": [["Ba", "4e", 0, 0.0559, 0.25], ["Ba", "4e", 0, 0.5641, 0.25], ["Ba", "4e", 0, 0.8068, 0.25], ["Si", "8f", 0.1507, 0.3173, 0.3456], ["P", "8f", 0.2392, 0.4239, 0.256], ["P", "8f", 0.2452, 0.1982, 0.2998]], "relaxed_in": "r²SCAN+rVV10", "starting_structure": "a guess, made by putting other elements into another crystal's structure, and relaxing or resizing it with learned potentials"}, "ground_state": {"method": "r²SCAN+rVV10", "program": "dft", "energy_above_hull_meV_per_atom": 5, "magnetic_order": "none"}, "notes_on_the_results": {"notes": ["Without the coupling, neither edge is a threefold level that lies clear of the other bands, so no split-off energy is given.", "The remaining notes are on the crystal's structure and ground state.", "At its size, the gap in r²SCAN+rVV10 is typically 20 to 40% too narrow, by our tests, and can be under half the real one."]}, "run_times": {"this_property": ["r²SCAN single point (18 atoms, 3×3×3 k-mesh): 13 s on 4 vCPUs (AMD EPYC).", "r²SCAN single point (18 atoms, 80 k-points): 10 s on 16 vCPUs (AMD EPYC).", "r²SCAN single point with band energies, 3 runs (18 atoms, 48 k-points): from 12 s (bands at 25 k-points) to 16 s (bands at 98 k-points) on 16 vCPUs (AMD EPYC), summing to 41 s.", "r²SCAN+SOC single point with band energies (18 atoms, 36 k-points, with a search for the band edges over many further k-points): 31 s on 16 vCPUs (AMD EPYC).", "Together these used 23 vCPU-minutes."]}}